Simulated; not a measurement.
{"formula": "Mn2SnCl6", "space_group": "P-31m", "property": "magnetic ground state among collinear orders", "method": {"name": "r²SCAN+U+rVV10 (U = 1.7 eV on Mn)", "program": "dft", "known_error": "On oxides and halides with a U in our tests, it told rightly whether a magnet has a net moment or is an antiferromagnet in 158 of 184, missed measured ordered moments by 0.3 μB on average, and gave an order to 10 of 11 that really have none. Its competing phases and elements may have used any of our builds. Put on one zero, their energies agreed within 0.13 meV per atom in nine of ten, but about one magnetic run in fifty ended in another state."}, "notes": ["The moments are spins alone, and a site's is that within a sphere whose radius is about 0.4 of its atom's shortest bond.", "The values with spin–orbit coupling rest on a further run, with no atom moved and the spins started along c. All the others leave it out.", "In our tests on five chlorides and bromides, the gap in r²SCAN with a U was up to 1.5 eV too narrow.", "With spin–orbit coupling a gap in r²SCAN+U+rVV10 is usually too narrow, so it needn't be nearer the real one than the gap without."], "caution": "Some of these results are doubtful; see the notes after them.", "structure": {"cell": {"a": 6.511, "c": 6.088}, "sites": [["Mn", "2c", "1/3", "2/3", 0], ["Sn", "1b", 0, 0, 0.5], ["Cl", "6k", 0.3598, 0, 0.2351]], "relaxed_in": "r²SCAN+U+rVV10 (U = 1.7 eV on Mn)", "starting_structure": "a calculated one from the Alexandria database"}, "values": {"magnetic_order": "antiferromagnetic", "kind_of_order_is_decided_in_this_method": true, "net_moment_μB_per_formula_unit": 0.0, "site_moments_μB": {"Mn": [4.49, -4.49], "Cl": [0.04, -0.04]}, "with_spin_orbit": {"sizes_of_spin_moments_μB": {"Mn": 4.49}}, "without_it_on_the_same_k_points": {"sizes_of_spin_moments_μB": {"Mn": 4.49}}, "list_of_orders": [{"order": "the ground state's order (spins opposed in none of the Mn–Mn pairs at 3.76 Å and all at 6.09 Å)", "energy_meV_per_magnetic_atom": -2.5}, {"order": "spins opposed in 1/3 of the Mn–Mn pairs at 3.76 Å and none at 6.09 Å", "energy_meV_per_magnetic_atom": -0.1}, {"order": "parallel spins", "energy_meV_per_magnetic_atom": 0}, {"order": "spins opposed in 1/3 of the Mn–Mn pairs at 3.76 Å and all at 6.09 Å", "energy_meV_per_magnetic_atom": 0.5}, {"order": "spins opposed in all of the Mn–Mn pairs at 3.76 Å and all at 6.09 Å", "energy_meV_per_magnetic_atom": 2.9}]}, "ground_state": {"method": "r²SCAN+U+rVV10", "program": "dft", "energy_above_hull_meV_per_atom": 22}, "notes_on_the_results": {"notes": ["By their coarse meshes of k-points, the list's energies can be several meV off.", "Spins are parallel out to 3.76 Å, and opposed in all of the Mn–Mn pairs at 6.09 Å and in none at 6.51 Å. The spins form alternating (001) layers, 6.1 Å apart.", "This is the lowest state found from eight collinear starts. The list's distances and energies, per Mn, are from rougher runs with fewer k-points, on the structure relaxed from parallel spins. With the full k-points, and relaxed only where that promised a gain, this state lies 2.4 meV per Mn below parallel spins. Relaxing this order promised next to no gain, so its structure is the one to which the parallel start relaxed. The list leaves out further states, from +1.4 up."]}}